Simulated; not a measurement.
{"formula": "Cs2NaNbI6", "space_group": "Fm-3m", "property": "magnetic ground state among collinear orders", "method": {"name": "r²SCAN+rVV10", "program": "dft", "known_error": "On insulators without a U in our tests, it told rightly whether a magnet has a net moment or is an antiferromagnet in 124 of 135, missed measured ordered moments by 0.4 μB on average, and gave an order to 9 of 22 that really have none. Its competing phases and elements may have used any of our builds. Put on one zero, their energies agreed within 0.13 meV per atom in nine of ten, but about one magnetic run in fifty ended in another state."}, "notes": ["The moments are spins alone, and a site's is that within a sphere whose radius is about 0.4 of its atom's shortest bond. That holds only a third to three quarters of a 4d or 5d ion's spin.", "The values with spin–orbit coupling rest on a further run, with no atom moved and the spins started along c. All the others leave it out.", "Without a U, the gap in r²SCAN+rVV10 of a compound with moments on an open d shell can be several times too narrow."], "caution": "Some of these results are doubtful; see the notes after them.", "structure": {"cell": {"a": 11.831}, "sites": [["Cs", "8c", 0.25, 0.25, 0.25], ["Na", "4a", 0, 0, 0], ["Nb", "4b", 0.5, 0.5, 0.5], ["I", "24e", 0.2592, 0, 0]], "relaxed_in": "r²SCAN+rVV10", "starting_structure": "a calculated one from the Alexandria database"}, "values": {"magnetic_order": "antiferromagnetic", "kind_of_order_is_decided_in_this_method": false, "net_moment_μB_per_formula_unit": 0.0, "site_moments_μB": {"Nb": [1.45, -1.45]}, "with_spin_orbit": {"sizes_of_spin_moments_μB": {"Nb": 1.45}}, "without_it_on_the_same_k_points": {"sizes_of_spin_moments_μB": {"Nb": 1.45}}, "list_of_orders_from_another_structure_or_filling": [{"order": "the ground state's order (spins opposed in 2/3 of the Nb–Nb pairs at 8.37 Å)", "energy_meV_per_magnetic_atom": -94}, {"order": "spins opposed in half of the Nb–Nb pairs at 8.37 Å", "energy_meV_per_magnetic_atom": -91}, {"order": "parallel spins", "energy_meV_per_magnetic_atom": 0}]}, "ground_state": {"method": "r²SCAN+rVV10", "program": "dft", "energy_above_hull_meV_per_atom": 42}, "notes_on_the_results": {"notes": ["By their coarse meshes of k-points, the list's energies can be several meV off.", "The runs in the list of orders had another structure, spin state or filling of the orbitals than the ground state, so their energies don't measure the coupling of its spins.", "The magnetic order is undecided, since the lowest states are too close to rank with confidence. One of them has a net moment of 2.0 μB per formula unit, and the values are for another. Spins are opposed in 2/3 of the Nb–Nb pairs at 8.37 Å and in none at 11.83 Å. The spins form alternating (100) layers, 5.9 Å apart. With its spins parallel, the net moment is 2.00 μB per formula unit, which counts the spin outside the spheres too.", "This is the lowest state found from 11 collinear starts. The list's distances and energies, per Nb, are from rougher runs with fewer k-points, on one structure close to the final one. With the two compared states relaxed and with the full k-points, this state lies 1.0 meV per Nb below parallel spins. In the list, the state at 0 is a metal.", "Parallel spins gain 92 meV per Nb on leaving the crystal's symmetry, under which the electrons share a degenerate level's orbitals equally. That comes from filling some of those orbitals rather than others, together with the distortion, and mostly from the filling if the atoms hardly move. The comparison of the orders allows for it.", "A distortion to a lower symmetry shifts atoms by up to 0.01 Å, which is averaged out in the structure that is given."]}}